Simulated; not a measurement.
{"formula": "SrGeRuO6", "space_group": "P-31c", "property": "Bader charges", "method": {"name": "r²SCAN, with Bader's analysis of the density", "program": "our DFT code", "known_error": "In our tests on over 100 crystals, our DFT code's and VASP's mean charges of an element differed by 0.01 e in the median, and by about 0.3 e at most, in perchlorates, where our DFT code's match a calculation with all the electrons."}, "notes": ["Sites are numbered by element in the order of the structure's list, and are given only where an element's atoms differ by 0.05 e or more.", "A range is over the atoms of one site, which the magnetic order or its distortion makes unlike.", "A Bader charge is not an oxidation state: in a salt it's usually smaller, and in an alloy it also counts how the atoms share the space.", "Our own script averages the atoms' charges, and gives any maximum of the density on a bond between two like atoms of a non-metal or metalloid to those atoms.", "The remaining notes are on the crystal's structure and ground state.", "r²SCAN can choose the wrong magnetic order, or give one to a crystal that really has none."], "caution": "The crystal's structure or ground state is in some doubt; see the notes after the results.", "values": {"mean_charges_e": {"Sr": 1.72, "Ge": 2.52, "Ru": 2.26, "O": -1.08}, "charges_of_unlike_sites_e": {"O": {"from": -1.13, "to": -1.02}}, "mean_basin_volumes_Å3": {"Sr": 17.7, "Ge": 6.1, "Ru": 9.5, "O": 14.4}}, "structure": {"cell": {"a": 5.073, "c": 10.736}, "sites": [["Sr", "2b", 0, 0, 0], ["Ge", "2c", "1/3", "2/3", 0.25], ["Ru", "2d", "2/3", "1/3", 0.25], ["O", "12i", 0.0026, 0.3878, 0.1505]], "relaxed_in": "r²SCAN", "starting_structure": "a calculated one from the Alexandria database"}, "ground_state": {"method": "r²SCAN", "program": "our DFT code", "energy_above_hull_meV_per_atom": 52, "magnetic_order": "antiferromagnetic"}, "notes_on_the_results": {"notes": ["The remaining notes are on the crystal's structure and ground state.", "A distortion to a lower symmetry strains the crystal by up to 2.6% and shifts atoms by up to 0.09 Å, which is averaged out in the structure that is given.", "Without a U, the gap in r²SCAN of a compound with moments on an open d shell can be several times too narrow.", "The ground state leaves out spin–orbit coupling, which is strong on Ru, and can change or remove the moments, and with them the order and any gap."]}, "run_times": {"this_property": ["Our DFT code, r²SCAN single point with Bader charges (36 atoms, 96 k-points, spin-polarised): 82 s on 16 vCPUs (AMD EPYC)."]}}